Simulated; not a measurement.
{"property": "binding energies and charge levels of a defect pair", "host": "monoclinic HfO₂", "formula": "HfO2", "space_group": "P2_1/c", "defect": "Lu on a site of Hf next to Lu on a site of Hf", "symbol": "Lu_Hf–Lu_Hf", "method": "The defects' values and the gaps are calculated by DFT, and not measured. The main ones are the hybrid HSE06's, with PBE0's and r²SCAN's beside them where those were obtained. The program is the DFT code, a plane-wave PAW code, at 420 eV, with one mean-value k-point in each supercell. In every functional the cell is held at r²SCAN's lattice, and the host's sites and the distances between them are r²SCAN's. At each charge r²SCAN relaxed many starts in the small cell (sites, bonds made or broken, spins and random moves), and the best of those in the main cell. HSE06 then relaxed the best few at the charges that might be stable, with further starts where a carrier might settle on one atom. PBE0, whose gap is wider, relaxed HSE06's lowest states again. Charged cells have Kumagai and Oba's correction (Phys. Rev. B 89, 195205), by our own code, with the static permittivity. Band edges are the perfect crystal's in the same functional, a hybrid's from a coarse mesh plus r²SCAN's change to a fine one, and they aren't shifted to the measured gap. As a check of the size, r²SCAN's lowest structures were relaxed again in the large cell. There is no spin–orbit coupling, dispersion term or vibrational energy. Each run's spin is collinear and fixed. Open shells with no net spin were tried only on dangling bonds in a covalent crystal, or where some moments had turned over by themselves. Holes on separate anions were mostly tried only with parallel spins, so their net spin is undecided.", "known_error": "Against 60 measured levels of pairs, most of them in Si and none a deep one in an oxide, this method's HSE06 missed by 0.09 eV on average and by at most 0.42, so close levels or spins may be in the wrong order, and 14 of the 60 came out metastable or at or beyond a band's edge. Against 18 measured binding energies HSE06 missed by 0.21 eV on average and by at most 0.74, nearly always binding too strongly. Other functionals' values weren't checked against measurements. Levels in wide-gap oxides and nitrides are probably less sure, since they move with the share of exact exchange. The large cell moved about 95% of r²SCAN's levels and bindings by 0.09 eV or less, though it tends to move a layered host's further. Searching 61 defects again, with three times the random moves, found a lower state in HSE06 for 5 of them, by 0.2 to 0.5 eV, and at 7 of 183 stable charges.", "definitions": "The two parts are nearest neighbours of their kinds of site, and an interstitial lies beside its partner or on an atom beside it. A binding energy is the separate parts' energy less the pair's, so it's positive where they attract. At a fixed charge the parts share it in the cheapest way that their counted states allow, which may leave a hole (h⁺) or an electron (e⁻) to the crystal. At a given Fermi level each has its own stable charge, and electrons come and go at that level. A neutral defect is the lowest of its neutral state and its charged ones with their carriers given to the crystal, at the band's edge or self-trapped. Each charge has the lowest sites, shape and spin that were found for it, so a level may join states on unlike sites. Levels are thermodynamic. Stable charges, structures and unlabelled values are HSE06's. A level at or just beyond an edge is of a localised state, and may lie inside the real gap, above all where HSE06's is too narrow. Another functional's values are for the same charges, from its own valence band, and may lie outside its own gap. They're left out where no such state was obtained in it, or its lowest isn't counted. A state isn't counted if a carrier has over 30% of its weight spread on the far half of the atoms, so shallow, hydrogen-like levels are missing, and such a donor or acceptor shows as charged across the gap. Nor is one in which the host breaks down at an extreme charge, by joining its anions with more holes than the parts bring or by further atoms leaving their sites, though most that have a milder charge's shape do count, as do most pairs with v_O at +2. Such states weren't searched in full. A state's energy is its cell's less the perfect cell's, with its electrons exchanged at the valence band's top and no reservoir for its atoms. Its nearest atoms are in Å from its middle. An atom's moment is the spin in its share of the cell, which can be a neighbour's dangling bond's. A small v is a vacancy.", "notes_with_values_in_HSE06_unless_they_name_another_method": ["Some of these results are doubtful; see the notes after them."], "band_gap_eV": {"HSE06": 5.69, "PBE0": 6.45, "r2SCAN": 4.59}, "binding_energies": {"at_fixed_charge": [{"reaction": "Lu_Hf(0) + Lu_Hf(+1) → Lu_Hf–Lu_Hf(+1)", "doubt": "Undecided, since in HSE06 it would move by -0.4 eV with the rearranged states that aren't counted.", "binding_eV": {"HSE06": 1.36}}, {"reaction": "Lu_Hf(0) + Lu_Hf(0) → Lu_Hf–Lu_Hf(0)", "binding_eV": {"HSE06": 1.15, "PBE0": 1.15}}, {"reaction": "Lu_Hf(-1) + Lu_Hf(-1) → Lu_Hf–Lu_Hf(-2)", "binding_eV": {"HSE06": -0.19, "PBE0": -0.2, "r2SCAN": -0.19, "r2SCAN_in_the_large_cell": -0.18}}], "by_fermi_level_in_HSE06": [{"fermi_level": "the host's own trapped hole's", "reaction": "Lu_Hf(+1) + Lu_Hf(+1) + e⁻ → Lu_Hf–Lu_Hf(+1)", "doubt": "Undecided, since in HSE06 it would move by -1.6 eV with the rearranged states that aren't counted.", "binding_eV": {"HSE06": 1.23}}, {"fermi_level": "mid-gap", "reaction": "Lu_Hf(-1) + Lu_Hf(-1) → Lu_Hf–Lu_Hf(-2)", "binding_eV": {"HSE06": -0.19}}, {"fermi_level": "the conduction band's bottom", "reaction": "Lu_Hf(-1) + Lu_Hf(-1) → Lu_Hf–Lu_Hf(-2)", "binding_eV": {"HSE06": -0.19}}], "between_neutral_defects_in_HSE06": {"binding_eV": {"HSE06": 1.15}, "with_their_carriers_in_the_crystal": []}, "further_apart_in_r2SCAN": {"charge": -2, "about": "Some pairings beyond nearest neighbours, on the nearest pair's kinds of site, each relaxed once at its spin, with no search. A negative energy means that it's bound more strongly.", "pairings": [{"sites_apart_Å": 4.54, "energy_above_the_nearest_pair_eV": {"r2SCAN": -0.06}}]}}, "stable_charges_in_HSE06": [1, 0, -2], "charge_transition_levels": [{"transition": "(+1/0)", "above_valence_band_eV": {"HSE06": 0.45, "r2SCAN": -0.06}, "below_conduction_band_in_HSE06_eV": 5.24}, {"transition": "(0/-2)", "above_valence_band_eV": {"HSE06": 1.16, "PBE0": 1.54, "r2SCAN": 0.35, "r2SCAN_in_the_large_cell": 0.36}, "below_conduction_band_in_HSE06_eV": 4.53}], "levels_of_metastable_charges_between": [{"transition": "(0/-1)", "above_valence_band_eV": {"HSE06": 1.48, "r2SCAN": 0.42}, "below_conduction_band_in_HSE06_eV": 4.2}, {"transition": "(-1/-2)", "above_valence_band_eV": {"HSE06": 0.83, "r2SCAN": 0.27}, "below_conduction_band_in_HSE06_eV": 4.85}], "parts_alone": {"Lu_Hf": {"stable_charges_in_HSE06": [1, 0, -1], "charge_transition_levels": [{"transition": "(+1/0)", "above_valence_band_eV": {"HSE06": 0.24, "PBE0": 0.62}, "below_conduction_band_in_HSE06_eV": 5.45}, {"transition": "(0/-1)", "above_valence_band_eV": {"HSE06": 0.49, "PBE0": 0.87}, "below_conduction_band_in_HSE06_eV": 5.2}]}}, "states": [{"method": "HSE06", "charge": 1, "stable_for_fermi_levels_eV": [0.0, 0.45], "net_spin_μB": 1, "structure": "One O lies between the sites, with 1 O at 1.44 Å, 2 Lu at 2.25 to 2.31 Å and 1 Hf at 2.66 Å. One Lu lies on a 7-fold site of Hf, with 7 O at 2.17 to 2.31 Å. One Lu lies on a 7-fold site of Hf, with 7 O at 2.14 to 2.31 Å. A 3-fold site of O is empty, 1.24 Å from the O, 2.13 Å from the Lu and 2.18 Å from the Lu. Its largest moments, in μB, are 0.77 on O.", "energy_eV": {"HSE06": 1983.799}, "of_which_Kumagai_Oba_correction_eV": 0.052, "nearest_atoms": ["O 0.25 0.34 -0.65", "Lu -1.73 1.11 0.24", "Lu 1.36 -1.55 -0.14", "O 0.29 -0.44 -1.86", "O -0.56 -2.45 -0.44", "O 2.02 -2.96 1.33", "O -2.39 -0.38 -1.19", "O 2.43 -2.99 -1.38", "O -3.23 2.33 1.30", "O -0.78 1.79 2.12", "O -2.74 -0.42 1.50", "O -0.36 2.73 -0.44", "O -2.73 2.26 -1.40", "O 2.27 -0.31 1.49", "O 2.88 -0.25 -1.22", "Hf 0.93 0.85 2.60", "Hf 1.79 0.85 -2.76", "O -0.28 -0.75 3.07", "O 0.05 1.93 -3.06", "O 1.92 2.32 1.27", "O 2.40 2.30 -1.35"]}, {"method": "HSE06", "charge": 0, "stable_for_fermi_levels_eV": [0.45, 1.16], "net_spin_μB": 0, "structure": "One O lies between the sites, with 1 O at 1.45 Å, 2 Lu at 2.24 to 2.40 Å and 1 Hf at 2.41 Å. One Lu lies on a 7-fold site of Hf, with 7 O at 2.14 to 2.40 Å. One Lu lies on a 7-fold site of Hf, with 7 O at 2.14 to 2.28 Å. A 3-fold site of O is empty, 1.45 Å from the O, 2.09 Å from the Lu and 2.20 Å from the Lu.", "energy_eV": {"HSE06": 1984.248}, "of_which_Kumagai_Oba_correction_eV": 0, "nearest_atoms": ["O 0.29 0.29 -0.79", "Lu -1.69 1.17 0.25", "Lu 1.32 -1.57 -0.09", "O 0.34 -0.62 -1.92", "O -0.48 2.82 -0.37", "O -0.62 -2.44 -0.35", "O 1.98 -2.97 1.40", "O 2.39 -3.01 -1.31", "O -2.40 -0.37 -1.14", "O -0.83 1.76 2.21", "O -2.82 2.25 -1.34", "O -3.25 2.32 1.36", "O 2.22 -0.32 1.56", "O 2.88 -0.27 -1.13", "O -2.76 -0.42 1.55", "Hf 0.89 0.84 2.68", "Hf 1.71 0.84 -2.66", "O -0.31 -0.76 3.14", "O -0.02 1.89 -3.01", "O 2.36 2.28 -1.27", "O 1.86 2.29 1.34"], "next_state_found": {"method": "HSE06", "higher_by_eV": {"HSE06": 0.21}, "net_spin_μB": 0, "structure": "One Lu lies on a 7-fold site of Hf, with 7 O at 2.15 to 2.32 Å. One Lu lies on a 7-fold site of Hf, with 7 O at 2.15 to 2.28 Å. Those two atoms are 3.97 Å apart. Of the host's other atoms, these have drawn together: Hf–O from 3.75 to 2.86 Å and O–O from 2.79 to 1.45 Å. Of the host's other atoms, these have drawn apart: Hf–O from 2.14 to 3.14 Å."}}, {"method": "HSE06", "charge": -1, "stable_for_fermi_levels_eV": null, "net_spin_μB": 1, "structure": "One Lu lies on a 7-fold site of Hf, with 7 O at 2.15 to 2.29 Å. One Lu lies on a 7-fold site of Hf, with 7 O at 2.14 to 2.31 Å. Those two atoms are 3.58 Å apart. Its largest moments, in μB, are 0.83 on O.", "energy_eV": {"HSE06": 1985.731}, "of_which_Kumagai_Oba_correction_eV": 0.134}, {"method": "HSE06", "charge": -2, "stable_for_fermi_levels_eV": [1.16, 5.69], "net_spin_μB": 0, "structure": "One Lu lies on a 7-fold site of Hf, with 7 O at 2.14 to 2.34 Å. One Lu lies on a 7-fold site of Hf, with 7 O at 2.14 to 2.32 Å. Those two atoms are 3.98 Å apart.", "energy_eV": {"HSE06": 1986.564}, "of_which_Kumagai_Oba_correction_eV": 0.446, "nearest_atoms": ["Lu -0.22 1.49 1.31", "Lu 0.22 -1.49 -1.31", "O 0.99 3.09 0.56", "O 2.04 -0.41 -0.99", "O 1.61 0.41 1.63", "O 1.42 -3.11 -2.05", "O -0.98 0.03 -0.14", "O -0.47 0.02 -2.79", "O 1.00 -2.19 0.67", "O 0.56 2.18 3.29", "O -1.84 2.67 2.34", "O -1.41 -2.69 -0.27", "O -1.35 -0.10 2.54", "O -0.95 -2.59 -2.99", "O -1.39 2.61 -0.38"], "next_state_found": {"method": "HSE06", "higher_by_eV": {"HSE06": 0.08}, "net_spin_μB": 0, "structure": "One Lu lies on a 7-fold site of Hf, with 7 O at 2.11 to 2.32 Å. One Lu lies on a 7-fold site of Hf, with 7 O at 2.15 to 2.35 Å. Those two atoms are 3.44 Å apart."}}], "search": {"charges_tried": [-4, -3, -2, -1, 0, 1, 2], "r2SCAN_relaxations_in_the_small_cell": 404, "r2SCAN_relaxations_in_the_main_cell": 31, "HSE06_relaxations": 31}, "host_crystal": {"lattice": "relaxed in r²SCAN", "primitive_cell_Å": ["5.1140 0.0000 -0.0063", "0.0000 5.1815 0.0000", "-0.8642 0.0000 5.2243"], "atoms_Å": ["Hf 0.8923 0.2168 1.5230", "Hf 3.3574 4.9648 3.6950", "Hf 3.7896 2.8075 1.0828", "Hf 0.4602 2.3740 4.1351", "O -0.1845 3.8465 2.7241", "O 4.4343 1.3350 2.4938", "O 4.0022 1.2557 5.1060", "O 0.2476 3.9258 0.1120", "O 1.6318 0.8613 3.4243", "O 2.6180 4.3202 1.7937", "O 2.1859 3.4521 4.4058", "O 2.0639 1.7294 0.8121"], "static_permittivity_in_r2SCAN_xx_yy_zz": [19.8, 18.3, 15.0], "supercells": {"small": {"atoms": 96, "nearest_image_Å": 10.6}, "main": {"atoms": 144, "nearest_image_Å": 12.4, "matrix": [[-1, 2, -1], [1, 2, 1], [2, -1, -1]], "k_point": [0.23, -0.23, -0.208]}, "large": {"atoms": 288, "nearest_image_Å": 15.9}}}, "notes_on_the_results": {"notes_with_values_in_HSE06_unless_they_name_another_method": ["Lu_Hf–Lu_Hf(+1) has more of the host's atoms off their sites than at -2, so its further carriers may be held by the rearranged host as much as by the defect.", "Lu_Hf–Lu_Hf(+1) wasn't searched in full, and its shape wasn't carried to further charges.", "Lu_Hf–Lu_Hf(0) has more of the host's atoms off their sites than at -2, so its further carriers may be held by the rearranged host as much as by the defect.", "Lu_Hf(+2) has a state in which atoms of the host have joined or left their sites to take the further holes, which isn't counted. It would lie under the less positive charges for a Fermi level below 0.54 eV.", "In HSE06 the host traps a hole by itself, 0.10 eV from the band's edge, so a further one that a defect holds no more than 0.05 eV deeper isn't counted."]}, "run_times": ["search of many r²SCAN relaxations, four at a time, in the small cell, 8 runs (96 atoms): 1,126 to 3,082 s each on 16 vCPUs (AMD EPYC).", "r²SCAN relaxation, in the main cell, 33 runs: 73 to 926 s each on 8 vCPUs (AMD EPYC, Intel Xeon).", "HSE06 band edges, in the primitive cell (12 atoms): 17 s on 32 vCPUs (AMD EPYC).", "r²SCAN band edges, in the primitive cell, 2 runs (12 atoms): 8 to 42 s each on 32 vCPUs (AMD EPYC).", "HSE06 relaxation, in the main cell, 32 runs: 7 to 46 s each on one H100.", "HSE06 relaxation, in the main cell, which ended unfinished: 21 s on one H100.", "r²SCAN relaxation, in the large cell: 94 s on 32 vCPUs (AMD EPYC).", "r²SCAN relaxation, in the large cell, 2 runs: 7 to 8 s each on one H100.", "PBE0 relaxation, in the main cell, 3 runs: 7 s each on one H100.", "PBE0 band edges, in the primitive cell (12 atoms): 15 s on 32 vCPUs (AMD EPYC)."]}